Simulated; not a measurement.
{"formula": "Y5RuSn2", "space_group": "Pnma", "property": "relaxed structure and formation energy", "method": {"name": "r²SCAN", "program": "dft", "known_error": "On alloys and other crystals with few anions or none in our tests, it missed measured formation enthalpies by 0.05 eV per atom and volumes by 1.5% on average. Its competing phases and elements may have used any of our builds. Put on one zero, their energies agreed within 0.13 meV per atom in nine of ten, but about one magnetic run in fifty ended in another state."}, "notes": ["A learned potential took the relaxation's first steps, and DFT finished it. No distortion of lower symmetry was looked for, except any that an order of spins or orbitals brings, so the crystal may be unstable against one.", "The values with spin–orbit coupling rest on a further run, with no atom moved. All the others leave it out.", "The hull is built from a list of measured and predicted phases of these elements, in the same method. Most of those were relaxed by a learned potential and then loosely by DFT, which in a few left the potential's cell as it was.", "In our tests the cohesive energies of 22 transition metals missed by 0.4 eV per atom on average, and a compound carries its elements' errors in proportion.", "The states at the Fermi level are averaged over about 0.1 eV.", "A label such as Y1 counts that element's sites, in the structure's order.", "The formation energy is relative to hcp Y (ferromagnetic in r²SCAN, unlike the real metal; the moments lower that metal by about 40 meV per Y atom), hcp Ru and grey Sn.", "Our list of phases has no other structure of this formula, so none was compared.", "r²SCAN puts grey tin, the reference for Sn, about 0.1 eV per atom too far below white tin, the metal (against the real difference in Mehl et al., arXiv:2010.07168). So a metal's formation energy can be about 0.1 eV too high for each Sn atom, as our fit to measured intermetallics also finds, with a wide scatter. That changes its energy above the hull only where elemental Sn is a competing phase."], "structure": {"cell": {"a": 12.21, "b": 9.061, "c": 7.838}, "sites": [["Y", "4c", 0.0022, 0.25, 0.0363], ["Y", "4c", 0.1972, 0.25, 0.6264], ["Y", "4c", 0.2892, 0.25, 0.1502], ["Y", "8d", 0.0696, 0.529, 0.3199], ["Ru", "4c", 0.008, 0.25, 0.4354], ["Sn", "8d", 0.1691, 0.0043, 0.9244]], "relaxed_in": "r²SCAN", "before_relaxation": {"source": "a guess, made by putting other elements into another crystal's structure, and relaxing or resizing it with learned potentials", "space_group": "Pnma", "cell": {"a": 12.153, "b": 9.068, "c": 7.938}, "sites": [["Y", "4c", 0.0013, 0.25, 0.0379], ["Y", "4c", 0.1957, 0.25, 0.631], ["Y", "4c", 0.2903, 0.25, 0.1552], ["Y", "8d", 0.0703, 0.5266, 0.3193], ["Ru", "4c", 0.0075, 0.25, 0.439], ["Sn", "8d", 0.1691, 0.0051, 0.9303]]}}, "values": {"formation_energy_eV_per_atom": -0.692, "energy_above_hull_meV_per_atom": 0, "cohesive_energy_eV_per_atom": 4.87, "band_gap_eV": 0.0, "states_at_fermi_level_per_eV_per_atom": 0.71, "unenhanced_sommerfeld_coefficient_mJ_per_K2_per_mol_of_atoms": 1.67, "density_g_per_cm3": 6.0, "volume_Å3_per_atom": 27.1, "magnetic_order": "none", "formation_energy_with_spin_orbit_eV_per_atom": -0.693, "band_gap_with_spin_orbit_eV": 0.0, "states_at_fermi_level_with_spin_orbit_per_eV_per_atom": 0.71, "dimensions_of_bonding": 3, "is_polar": false, "nearest_neighbours_Å": {"Y–Ru": 2.75, "Y–Sn": 3.13}, "neighbours": {"Y1": "4 Sn (2 at 3.13 and 2 at 3.14 Å), 1 Ru at 3.13 Å and 6 Y at 3.47 to 3.62 Å", "Y2": "1 Ru at 2.75 Å and 4 Sn (2 at 3.24 and 2 at 3.25 Å)", "Y3": "1 Ru at 2.76 Å, 4 Sn (2 at 3.19 and 2 at 3.20 Å) and 4 Y (1 at 3.58, 1 at 3.62 and 2 at 3.70 Å)", "Y4": "2 Ru at 2.79 and 2.93 Å (109° apart), 3 Sn (1 at 3.30, 1 at 3.34 and 1 at 3.49 Å) and 8 Y at 3.34 to 3.92 Å", "Ru": "7 Y at 2.75 to 3.13 Å", "Sn": "9 Y at 3.13 to 3.49 Å"}, "lowest_mixture_of_other_formulas": [{"formula": "Y5Sn3", "space_group": "P6_3/mcm", "share_of_atoms": 0.667, "formation_energy_eV_per_atom": -0.866, "structure_is_from": "the Materials Project"}, {"formula": "Y3Ru2", "space_group": "I4/mmm", "share_of_atoms": 0.25, "formation_energy_eV_per_atom": -0.331, "structure_is_by_analogy": true}, {"formula": "Y7Ru3", "space_group": "Pnma", "share_of_atoms": 0.083, "formation_energy_eV_per_atom": -0.326, "structure_is_by_analogy": true}], "energy_above_that_mixture_meV_per_atom": -5}, "notes_on_the_results": {"notes": ["The relaxed crystal is itself among the listed phases, one built by analogy with a form of Ce₅RuGe₂.", "No lower state came from starting with parallel spins."]}, "run_times": {"relaxation_and_ground_state": ["The learned potential PET-MAD, first guess at the structure, which DFT may not use (32 atoms): 15 s on 4 vCPUs (AMD EPYC).", "r²SCAN single point, 5 runs (32 atoms): from 22 s (54 k-points, light settings) to 49 s (54 k-points, spin-polarised, light settings) on 16 vCPUs, summing to 3.1 min.", "r²SCAN relaxation (32 atoms, 54 k-points, 6 steps): 51 s on 16 vCPUs (Intel Xeon).", "r²SCAN single point with band energies (32 atoms, 72 k-points, bands at 72 k-points): 61 s on 16 vCPUs (Intel Xeon).", "r²SCAN single point with density of states (32 atoms, 24 k-points, 192-point k-mesh for the density of states): 20 s on 16 vCPUs (AMD EPYC).", "r²SCAN+SOC single point with density of states (32 atoms, 24 k-points, 192-point k-mesh for the density of states): 3.2 min on 16 vCPUs (Intel Xeon).", "Together these used 2.3 vCPU-hours."]}}